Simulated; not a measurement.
{"material": "Pm-3m TiRe(100) on P6₃/mmc PdTe(10-11)", "family": "joints between two conductors", "design": {"substrate": "PdTe", "film": "TiRe", "fit": 1}, "method": "One abrupt interface between two stoichiometric slabs in vacuum, at 0 K, with the film strained to the substrate. Indices are on the axes of each space group's standard setting. Each crystal was relaxed beforehand in r²SCAN+rVV10 in VASP. The learned potential PET-MAD ranked its faces and endings, and with D3 chose the arrangement, and but for magnetic metals and some other magnets set the film's thinning and inner displacements and each slab's far face, which DFT holds as they are. r²SCAN+rVV10 in our DFT code (PAW, 480 eV, dipole correction) relaxed up to 6 Å on each side of the interface, and the same atoms of each slab alone, for up to three pairs of endings. The values are those of the pair with the highest work of separation less the cost of its two cuts, which is the potential's less what the bare slabs gain in DFT.", "check_against_measurements": {"summary": "The works were compared with published values for 30 pairs. The 6 pairs of solid elements, whose values rest on estimated surface energies, were 0.27 J/m² off (root mean square), but the 24 of a metal on a carbide, nitride or boride, mostly measured as liquid drops and then raised by 28% (the median by which the solid metals' calculated surface energies exceed their liquids' measured surface tensions), were 1.3 J/m² too high on average, and their differences hardly beat predicting none (1.15 against 1.26 J/m²). The work functions of 41 faces, nearly all of elements, were 0.31 eV off, and 0.11 eV too low on average. Works between other compounds, and the distance, are unchecked. About a fifth of the library was added after this comparison: most of its magnets, ordered alloys and semimetals, every crystal of over 24 atoms, and those with Pr, Nd or a noble gas.", "properties": {"work of separation": {"bar": "missed, with an error in a change of 1.18 J/m², against a bar of 0.45 and 1.44 for predicting no change", "least_change_taken_as_resolved": "1.45 J/m²"}, "contact potential": {"bar": "missed, with an error in a change of 0.41 eV, against a bar of 0.30 and 0.82 for predicting no change", "least_change_taken_as_resolved": "0.45 eV"}}}, "warnings": ["Nothing tests how far the two crystals would react in time, or whether this interface could be grown. Other faces, endings or oxygen contents can give very different values."], "substrate": {"formula": "PdTe", "space_group": "P6_3/mmc", "lattice_lengths_A": [4.17, 4.17, 5.708], "face": "(10-11)", "cells_in_the_ending": 1, "outer_planes_before_relaxing": "PdTe, Te at 0.5 Å, Pd at 1.8 Å", "on_the_relaxed_bare_face": "each element's outermost atom lies at a depth of 0.0 Å for Te and 0.5 Å for Pd", "bare_work_function_eV": 5.02}, "film": {"formula": "TiRe", "space_group": "Pm-3m", "lattice_lengths_A": [3.097, 3.097, 3.097], "face": "(100)", "cells_in_the_ending": 1, "outer_planes_before_relaxing": "Re, Ti at 1.5 Å", "on_the_relaxed_bare_face": "each element's outermost atom lies at a depth of 0.0 Å for Re and 1.5 Å for Ti", "note": "The lattice lengths are the unstrained crystal's, and the bare levels the strained film's.", "bare_work_function_eV": 4.9}, "fit": "3 cells of TiRe(100) on 1 of PdTe(10-11), with [011] along [1-210], in 28.2 Å² and 40 atoms; the film is strained by +2.8% and −4.8% in the plane and +1.7% along its normal", "values": {"work_of_separation_J_per_m2": 3.22, "shortest_distance_across_A": 2.68, "contact_potential_eV": -0.12}, "standard_errors": {}, "definitions": {"work_of_separation_J_per_m2": "The energy to part the interface into two relaxed slabs, with the film still strained.", "shortest_distance_across_A": "The shortest distance between an atom of the substrate and one of the film.", "contact_potential_eV": "The film's work function less the substrate's, on the bare faces that join."}, "search": ["the learned potential PET-MAD, with D3's dispersion, relaxed 32 placings of 4 pairs of endings, and has a work of separation of 3.55 J/m² for this one", "PdTe ends, before relaxing and in one cell of its face, in PdTe, Te at 0.5 Å, Pd at 1.8 Å", "TiRe ends, before relaxing and in one cell of its face, in Re, Ti at 1.5 Å"], "other_endings": ["in the same DFT with PdTe ending in Pd, PdTe at 1.4 Å, Te at 1.8 Å, which ranks 0.13 J/m² behind: contact potential −0.11 eV and work of separation 3.07 J/m², with a bare work function of 5.01 eV for PdTe and Re–Te nearest across (its joined cell's furthest atom, of Te, moved 1.21 Å; less sure, for a rearranged joined cell and a rearranged bare slab)", "in the same DFT with TiRe ending in Ti, Re at 1.5 Å, which ranks 0.52 J/m² behind: contact potential −1.46 eV and work of separation 2.95 J/m², with a bare work function of 3.57 eV for TiRe and Ti–Pd nearest across (its joined cell's furthest atom, of Te, moved 0.48 Å)"], "bonding": "shortest distance across 2.68 Å (Re–Te, the film's atom first); contacts within 1.17 times their covalent radii and 0.7 Å of both atoms' shortest: Re–Te 24.9 per nm² at 2.68–2.82 Å, Re–Pd 14.2 per nm² at 2.85–2.89 Å, Ti–Te 7.1 per nm² at 3.37–3.42 Å", "structure": {"cell_A": [[4.17, 0.0, 0.0], [-2.085, 6.755, 0.0], [0.0, 0.0, 36.0]], "symbols": "Pd Te Pd Te Pd Te Pd Te Pd Te Pd Te Pd Te Pd Te Ti Re Ti Re Ti Re Ti Re Ti Re Ti Re Ti Re Ti Re Ti Re Ti Re Ti Re Ti Re", "substrate_atoms": 16, "positions_from_the_learned_potential_A": [[-0.01, 6.0, 6.57], [2.09, 1.75, 7.23], [0.0, 3.43, 7.66], [2.08, 5.2, 7.87], [-0.01, 1.02, 9.09], [-0.0, 3.45, 10.48], [2.08, 5.34, 10.66], [2.08, 0.41, 10.91], [2.08, 2.89, 12.17], [2.1, 5.45, 13.38], [2.1, 0.47, 13.74], [0.01, 2.27, 14.02], [0.01, 4.76, 15.08], [2.1, 0.67, 16.78], [0.01, 2.57, 16.83], [2.09, 4.74, 16.93], [0.01, 2.59, 29.43], [2.09, 2.59, 28.02], [0.01, 2.59, 26.38], [2.1, 2.59, 24.83], [0.01, 2.59, 23.26], [2.1, 2.58, 21.68], [0.01, 2.59, 20.13], [2.1, 2.63, 18.62], [2.1, 0.34, 29.43], [0.01, 0.34, 28.02], [2.1, 0.34, 26.38], [0.01, 0.34, 24.83], [2.1, 0.34, 23.26], [0.01, 0.34, 21.68], [2.1, 0.33, 20.12], [0.01, 0.3, 18.5], [2.1, 4.84, 29.43], [0.01, 4.84, 28.02], [2.1, 4.84, 26.38], [0.01, 4.84, 24.83], [2.1, 4.84, 23.27], [0.01, 4.85, 21.7], [2.1, 4.85, 20.17], [0.01, 4.82, 18.61]], "relaxed_positions_A": [[-0.01, 6.0, 6.57], [2.09, 1.75, 7.23], [0.0, 3.43, 7.66], [2.08, 5.2, 7.87], [-0.01, 1.02, 9.09], [-0.0, 3.45, 10.48], [2.08, 5.34, 10.66], [2.08, 0.41, 10.91], [2.08, 2.89, 12.17], [2.09, 5.42, 13.39], [2.08, 0.44, 13.71], [-0.01, 2.25, 14.0], [0.0, 4.75, 15.07], [2.09, 0.86, 16.92], [0.01, 2.51, 16.76], [2.09, 4.93, 16.95], [0.01, 2.6, 29.58], [2.09, 2.6, 28.18], [0.01, 2.6, 26.54], [2.09, 2.6, 24.99], [0.01, 2.59, 23.43], [2.09, 2.59, 21.87], [0.01, 2.55, 20.38], [2.09, 2.84, 18.73], [2.09, 0.35, 29.58], [0.0, 0.35, 28.18], [2.09, 0.35, 26.54], [0.01, 0.35, 24.99], [2.09, 0.35, 23.42], [0.01, 0.34, 21.84], [2.09, 0.33, 20.25], [0.01, 0.34, 18.66], [2.09, 4.86, 29.58], [0.0, 4.85, 28.18], [2.09, 4.86, 26.54], [0.01, 4.85, 24.99], [2.09, 4.86, 23.43], [0.01, 4.84, 21.86], [2.09, 4.89, 20.37], [0.0, 4.5, 18.8]], "largest_force_eV_per_A": 0.031}, "run_times": ["structure search with the learned potential PET-MAD and D3 (40 atoms): 114 s on 16 vCPUs (Intel Xeon).", "r²SCAN+rVV10 relaxation of a slab in our DFT code, 8 runs (16 to 40 atoms): 20 to 562 s each on 16 vCPUs (AMD EPYC, Intel Xeon).", "r²SCAN+rVV10 single point of a slab in our DFT code, 7 runs (16 to 40 atoms): 16 to 184 s each on 16 vCPUs (AMD EPYC, Intel Xeon)."]}